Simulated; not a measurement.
{"formula": "CuCd2InS4", "space_group": "I-42m", "property": "Seebeck coefficient against doping and temperature", "of": {"carriers": "electrons"}, "method": {"name": "Boltzmann equation at a constant relaxation time, on r²SCAN's bands with spin–orbit coupling", "program": "The DFT code and BoltzTraP2 26.3.1", "known_error": "In our tests on 18 doped crystals with gaps under 1 eV in r²SCAN, it missed 76 measured coefficients by 24 μV/K in the median, and nine in ten by under 100."}, "notes": ["BoltzTraP2 interpolated the bands from 102 k-points that symmetry leaves distinct, and misses further points near the edges by about 2 meV.", "Each mass is that of one parabolic band with as many electrons and the same conductivity or Seebeck coefficient. Those are of the electrons alone, and count the undoped crystal's own among them.", "The values without an axis are for grains of all orientations side by side.", "While one sign of carrier conducts, the coefficient depends on how the relaxation time changes with energy, and not on its length. The second set of values has scattering in proportion to the density of states, which in doped crystals missed measurements by more, nearly always falling short, and sometimes had the wrong sign.", "The highest power factor is sought among the dopings of 10¹⁷ to 10²¹ per cm³ that give the coefficient the carriers' own sign, and leave the Fermi level within 0.5 eV of the gap.", "Doping only moves the Fermi level in the static crystal's bands, which is crude at 10²¹ per cm³. Phonon drag and polarons are left out, and whether the crystal can be so doped or so heated isn't calculated.", "The remaining notes are on the crystal's structure and ground state.", "r²SCAN puts Cu's and Ag's filled d levels too high, so such a compound's gap is typically 0.6 to 1.1 eV too narrow, and can close."], "caution": "Some of these results are doubtful; see the notes after them.", "structure": {"cell": {"a": 5.68, "c": 11.516}, "sites": [["Cu", "2a", 0, 0, 0], ["Cd", "4d", 0, 0.5, 0.25], ["In", "2b", 0, 0, 0.5], ["S", "8i", 0.2372, 0.2372, 0.1152]], "relaxed_in": "r²SCAN", "starting_structure": "a calculated one, made by putting other elements into a structure from the Materials Project or the Crystallography Open Database and relaxing it with the learned potential PET-OMat"}, "values": {"net_doping_per_cm3": [1e+18, 1e+19, 1e+20, 1e+21], "seebeck_coefficient_microvolt_per_K": {"300 K": [-224, -80, -25, null], "600 K": [-317, -146, -50, null], "900 K": [-279, -194, -75, null]}, "seebeck_coefficient_with_scattering_by_density_of_states_microvolt_per_K": {"300 K": [-169, -40, -4, null], "600 K": [-254, -87, -9, null], "900 K": [-251, -127, -18, null]}, "seebeck_coefficient_by_axis_microvolt_per_K": {"a": {"300 K": [-224, -80, -25, null], "600 K": [-317, -146, -50, null], "900 K": [-279, -195, -75, null]}, "c": {"300 K": [-224, -80, -25, null], "600 K": [-317, -145, -50, null], "900 K": [-279, -194, -74, null]}}, "conductivity_over_relaxation_time_1e18_per_ohm_m_s": {"300 K": [0.21, 1.8, 11, null], "600 K": [0.19, 1.7, 11, null], "900 K": [0.34, 1.6, 11, null]}, "conductivity_over_relaxation_time_by_axis_1e18_per_ohm_m_s": {"a": {"300 K": [0.21, 1.8, 11, null], "600 K": [0.19, 1.7, 11, null], "900 K": [0.34, 1.6, 11, null]}, "c": {"300 K": [0.21, 1.8, 11, null], "600 K": [0.19, 1.7, 11, null], "900 K": [0.33, 1.5, 11, null]}}, "undoped_seebeck_coefficient_microvolt_per_K": {"600 K": -401, "900 K": -267}, "undoped_seebeck_coefficient_with_scattering_by_density_of_states_microvolt_per_K": {"600 K": -452, "900 K": -279}, "undoped_seebeck_coefficient_by_axis_microvolt_per_K": {"a": {"600 K": -402, "900 K": -267}, "c": {"600 K": -397, "900 K": -267}}, "undoped_conductivity_over_relaxation_time_1e18_per_ohm_m_s": {"600 K": 0.02, "900 K": 0.25}, "undoped_conductivity_over_relaxation_time_by_axis_1e18_per_ohm_m_s": {"a": {"600 K": 0.02, "900 K": 0.25}, "c": {"600 K": 0.019, "900 K": 0.25}}, "undoped_carriers_of_each_sign_per_cm3": {"600 K": 9.4e+16, "900 K": 1.4e+18}, "fermi_level_above_the_conduction_band_bottom_eV": {"300 K": [0.01, 0.12, 0.44, null], "600 K": [-0.06, 0.1, 0.43, null], "900 K": [-0.09, 0.06, 0.41, null]}, "conductivity_mass_in_electron_masses": {"300 K": [0.13, 0.15, 0.25, null], "600 K": [0.15, 0.17, 0.25, null], "900 K": [0.17, 0.18, 0.26, null]}, "seebeck_mass_in_electron_masses": {"300 K": [0.12, 0.13, 0.18, null], "600 K": [0.13, 0.14, 0.18, null], "900 K": [0.14, 0.14, 0.19, null]}, "highest_power_factor_over_relaxation_time_1e10_W_per_m_K2_s": {"300 K": 1.3, "600 K": 3.6, "900 K": 6.6}, "doping_at_that_power_factor_per_cm3": {"300 K": 4e+18, "600 K": 1e+19, "900 K": 3e+19}, "seebeck_coefficient_at_that_power_factor_microvolt_per_K": {"300 K": -134, "600 K": -132, "900 K": -126}, "gap_of_these_bands_eV": 0.59}, "ground_state": {"method": "r²SCAN", "program": "dft", "energy_above_hull_meV_per_atom": 11, "magnetic_order": "none"}, "notes_on_the_results": {"notes": ["The undoped crystal's own electrons and holes change the coefficient by 10 μV/K or more up to 10¹⁸ per cm³ at 900 K, and the second set's often at heavier doping and lower temperature too. Those values hang on the gap, and on giving electrons and holes the same relaxation time. r²SCAN usually makes a gap too narrow. HSE06 gives these bands a gap of 1.47 eV.", "The bands have a gap of 0.59 eV, against a gap of 0.60 eV without spin–orbit coupling.", "Within 0.3 eV of their bottom, the conduction bands have minima at Γ (one valley).", "The undoped values hang on the gap, and the coefficient above all on the assumption that electrons and holes have the same relaxation time. At 600 K they hold only for a perfect crystal, since a real one's defects can outnumber so few carriers. At 300 K the gap is too wide for the sums to give them.", "A null Seebeck coefficient at one doping is where the Fermi level would lie over 0.5 eV beyond the gap, which wasn't calculated."]}, "run_times": {"this_property": ["r²SCAN+SOC single point with band energies, 4 runs (8 atoms, 5×5×5 k-mesh): from 12 s (bands at 15 k-points) to 21 s (bands at 64 k-points) on 16 vCPUs (AMD EPYC), summing to 60 s.", "BoltzTraP2, band interpolation and Boltzmann transport (8 atoms, 12 bands, 102 irreducible k-points): 11 s on 4 vCPUs (AMD EPYC).", "BoltzTraP2, band interpolation and search for valleys (8 atoms, 12 bands, 102 irreducible k-points): 10 s on 4 vCPUs (AMD EPYC).", "Together these used 17 vCPU-minutes."]}}